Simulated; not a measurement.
{"formula": "K3MnF6", "space_group": "P2_1/c", "property": "refractive index and optical absorption", "method": {"name": "r²SCAN+U by independent particles, moved to HSE06's gap, without excitons, local fields, phonons or spin–orbit coupling", "program": "dft", "known_error": "We have no test on magnets, and in our tests on 54 other crystals with direct gaps over 1.2 eV, it missed the refractive index measured below the gap by 3% on average."}, "notes": ["The onsets share the error of HSE06's gap. In our tests on 44 magnetic insulators of 3d metals, HSE06 missed the measured gap, mostly an edge of absorption, by 0.7 eV on average, and was usually too wide.", "Coordinates of k are in the reciprocal axes of the conventional cell.", "The remaining notes are on the crystal's structure and ground state.", "In our tests on five chlorides and bromides, the gap in r²SCAN with a U was up to 1.5 eV too narrow. We have tested no fluoride, whose gap may be several eV too narrow.", "r²SCAN+U can choose the wrong magnetic order, or give one to a crystal that really has none."], "caution": "Some of these results are doubtful; see the notes after them.", "values": {"refractive_index_at_long_wavelengths": 1.43, "electronic_permittivity": 2.05, "refractive_index_at_589_nm": 1.44, "refractive_index_at_589_nm_by_polarisation": {"at 50° from c": 1.41, "along b": 1.45, "at 18° from a": 1.46}, "birefringence_at_long_wavelengths": 0.048, "birefringence_at_589_nm": 0.052, "abbe_number": 70, "onset_of_direct_absorption_at_1_per_μm_eV": 6.11, "onset_above_band_gap_eV": 2.53, "onset_of_direct_absorption_at_10_per_μm_eV": 6.99, "direct_absorption_at_589_nm_per_μm": 0, "efficiency_of_an_ideal_solar_cell_0.5_μm_thick_by_direct_absorption_percent": 0.2}, "structure": {"cell": {"a": 5.992, "b": 6.152, "c": 10.617, "beta": 122.5}, "sites": [["K", "2a", 0, 0, 0], ["K", "4e", 0.262, 0.0472, 0.7528], ["Mn", "2d", 0.5, 0, 0.5], ["F", "4e", 0.1907, 0.0365, 0.2775], ["F", "4e", 0.2851, 0.6649, 0.041], ["F", "4e", 0.3911, 0.2439, 0.0502]], "relaxed_in": "r²SCAN+U (U = 1.7 eV on Mn)", "starting_structure": "a guess, made by putting other elements into a known structure and scaling its cell"}, "ground_state": {"method": "r²SCAN+U", "program": "dft", "energy_above_hull_meV_per_atom": 0, "magnetic_order": "ferromagnetic", "kind_of_order_is_decided_in_this_method": false}, "notes_on_the_results": {"notes": ["Every transition is moved up by 1.85 eV, which makes the least direct gap 3.61 eV, as in HSE06. The band gap in HSE06 is 3.58 eV, and without phonons nothing is absorbed between the two.", "The transition across r²SCAN+U's least direct gap, at the zone-boundary point k = (0.5, 0.5, 0), is forbidden or nearly so: its Kane energy 2|p|²/m is under 0.01 eV. No transition at that point up to 3.0 eV higher has a mean Kane energy of 1 eV.", "Direct absorption that is under 1 per μm, but can still matter in a thick piece, begins at the least direct gap of 3.61 eV.", "Some polarisation reaches 1 per μm at 6.09 eV, and each has done so by 6.47 eV. But they don't all reach it at once until 7.92 eV.", "Up to 11 eV, the mean ε₂, smoothed by 0.1 eV, has 5 peaks, of which the lowest in energy and the most prominent are 0.16 at 6.3 eV, 0.94 at 7.1 eV, 2.6 at 8.2 eV and 1.5 at 9.7 eV.", "The shift exceeds the gap that it corrects, so the strength of the absorption near the edge is uncertain. Where that absorption is strong, the index is uncertain too, even at long wavelengths. In a magnet one shift for all transitions is crude, and those within an ion's own shell, which colour many such crystals, are missing.", "The remaining notes are on the crystal's structure and ground state.", "Learned potentials relaxed some other structures of this formula and put them higher, and DFT didn't calculate them, so one may still be lower.", "The magnetic order is undecided, since the lowest states are too close to rank with confidence."]}, "run_times": {"this_property": ["HSE06 single point with band energies (20 atoms, 24 k-points, bands at 5 k-points, spin-polarised): 60 s on 16 vCPUs (Intel Xeon).", "r²SCAN+U single point with independent-particle optics (20 atoms, 140 k-points, 166 bands, k·p interpolation between the k-points, spin-polarised): 1.8 min on 16 vCPUs (Intel Xeon).", "r²SCAN+U single point with independent-particle optics (20 atoms, 140 k-points, 1 k-point for the optics, 41 empty bands, spin-polarised): 90 s on 16 vCPUs (Intel Xeon).", "Together these used 68 vCPU-minutes."]}}